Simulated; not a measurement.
{"formula": "C18H38N4O7", "space_group": "C2", "property": "Bader charges", "method": {"name": "r²SCAN+rVV10, with Bader's analysis of the density", "program": "our DFT code", "known_error": "In our tests on over 100 crystals, our DFT code's and VASP's mean charges of an element differed by 0.01 e in the median, and by about 0.3 e at most, in perchlorates, where our DFT code's match a calculation with all the electrons."}, "notes": ["Sites are numbered by element in the order of the structure's list, and are given only where an element's atoms differ by 0.05 e or more.", "A Bader charge is not an oxidation state: in a salt it's usually smaller, and in an alloy it also counts how the atoms share the space.", "Our own script averages the atoms' charges, and gives any maximum of the density on a bond between two like atoms of a non-metal or metalloid to those atoms.", "The remaining notes are on the crystal's structure and ground state.", "In a crystal of molecules, the gap in r²SCAN+rVV10 was typically 35 to 45% narrower than by G₀W₀ in our tests."], "values": {"mean_charges_e": {"C": 0.45, "H": 0.16, "O": -1.27, "N": -1.26}, "charges_of_unlike_sites_e": {"C1": -0.02, "C2": 0.3, "C3": 1.55, "C4": 1.74, "C5": 0.38, "C6": 0.02, "C7": 0.08, "C8": -0.02, "C9": -0.02, "H1": 0.64, "H2": 0.01, "H3": 0.06, "H4": 0.5, "H5": 0.05, "H6": 0.5, "H7": 0.54, "H8": 0.09, "H9": 0.49, "H10": 0.0, "H11": 0.04, "H12": 0.02, "H13": 0.01, "H14": 0.0, "H15": 0.01, "H16": 0.0, "H17": 0.0, "H18": -0.01, "H19": -0.01, "N1": -1.19, "N2": -1.32}, "mean_basin_volumes_Å3": {"C": 7.5, "H": 5.6, "O": 17.1, "N": 13.1}}, "structure": {"cell": {"a": 31.916, "b": 6.183, "c": 5.53, "beta": 92.79}, "sites": [["C", "4c", 0.0416, 0, 0.794], ["C", "4c", 0.0782, 0.1434, 0.7308], ["C", "4c", 0.0986, 0.0655, 0.5026], ["C", "4c", 0.1016, 0.6802, 0.1697], ["C", "4c", 0.1379, 0.7708, 0.3324], ["C", "4c", 0.1665, 0.5887, 0.4325], ["C", "4c", 0.1848, 0.4352, 0.2484], ["C", "4c", 0.2099, 0.2588, 0.3835], ["C", "4c", 0.2125, 0.5522, 0.0737], ["H", "4c", 0.022, 0.5682, 0.082], ["H", "4c", 0.0147, 0.0251, 0.6674], ["H", "4c", 0.0327, 0.0383, 0.9765], ["H", "4c", 0.0346, 0.3923, 0.7625], ["H", "4c", 0.0505, 0.8306, 0.7883], ["H", "4c", 0.0631, 0.4085, 0.5087], ["H", "4c", 0.0833, 0.481, 0.7888], ["H", "4c", 0.1012, 0.1444, 0.8839], ["H", "4c", 0.1232, 0.8149, 0.6999], ["H", "4c", 0.1489, 0.4939, 0.5608], ["H", "4c", 0.1556, 0.8798, 0.2197], ["H", "4c", 0.1587, 0.3586, 0.1446], ["H", "4c", 0.1923, 0.6649, 0.5394], ["H", "4c", 0.1907, 0.1715, 0.5103], ["H", "4c", 0.1958, 0.6815, 0.9759], ["H", "4c", 0.2222, 0.1415, 0.2574], ["H", "4c", 0.2239, 0.4396, 0.9396], ["H", "4c", 0.2366, 0.3297, 0.4866], ["H", "4c", 0.2399, 0.6217, 0.1717], ["O", "2a", 0, 0.4785, 0], ["O", "4c", 0.0667, 0.6478, 0.2559], ["O", "4c", 0.0919, 0.1574, 0.3069], ["O", "4c", 0.1112, 0.641, 0.9541], ["N", "4c", 0.0636, 0.3692, 0.6904], ["N", "4c", 0.1231, 0.8912, 0.5359]], "relaxed_in": "r²SCAN+rVV10", "starting_structure": "a measured one from the Crystallography Open Database"}, "ground_state": {"method": "r²SCAN+rVV10", "program": "our DFT code", "energy_above_hull_meV_per_atom": 85, "magnetic_order": "none"}, "notes_on_the_results": {"notes": ["The basins leave out 4% of the cell, where the density is under 0.001 electrons per bohr³.", "The remaining notes are on the crystal's structure and ground state.", "Its volume ends 7% smaller than in the measured structure from which it began. The calculation leaves out thermal and zero-point expansion."]}, "run_times": {"this_property": ["Our DFT code, r²SCAN+rVV10 single point with Bader charges (67 atoms, 72 k-points): 27 s on 16 vCPUs (AMD EPYC)."]}}